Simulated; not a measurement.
{"formula": "BaCa2MoO6", "space_group": "R-3", "property": "effective masses", "method": {"name": "r²SCAN without spin–orbit coupling or phonons, as the bare bands' conductivity masses, averaged over each edge's carriers at 300 K", "program": "The DFT code and BoltzTraP2 26.3.1", "known_error": "We have no test on bands as narrow as its holes', whose masses depend strongly on the functional, and whose real carriers often hop as small polarons, while in our tests the electrons' masses of 12 semiconductors were 8% off HSE06's."}, "notes": ["A carrier's mass is the harmonic mean over directions.", "The distance to the next band is the least at one k-point, among the states within 0.1 eV of the edge.", "Coordinates of k are in the reciprocal axes of the conventional cell.", "The remaining notes are on the crystal's structure and ground state.", "The gap in r²SCAN is typically 20 to 30% too narrow, by our tests."], "values": {"electron_mass_mₑ": 1.6, "electron_masses_by_direction_mₑ": {"in the ab plane": 1.5, "along c": 1.8}, "electron_density_of_states_mass_mₑ": 3.4, "effective_density_of_conduction_states_at_300_K_per_cm3": 1.6e+20, "conduction_bottom_at": "zone-boundary point k = (0, 0.5, 1)", "distance_to_the_next_conduction_band_eV": 0.14, "hole_mass_mₑ": 5.8, "hole_masses_by_direction_mₑ": {"in the ab plane": 4.2, "along c": 31}, "hole_density_of_states_mass_mₑ": 18, "effective_density_of_valence_states_at_300_K_per_cm3": 1.9e+21, "valence_top_at": "near k = (0.39, 0.07, 0.28)", "distance_to_the_next_valence_band_eV": 0.03}, "structure": {"cell": {"a": 5.609, "c": 18.246}, "sites": [["Ba", "3a", 0, 0, 0], ["Ca", "6c", 0, 0, 0.191], ["Mo", "3b", 0, 0, 0.5], ["O", "18f", 0.0267, 0.4045, 0.2254]], "relaxed_in": "r²SCAN", "starting_structure": "a calculated one from the Alexandria database"}, "ground_state": {"method": "r²SCAN", "program": "dft", "energy_above_hull_meV_per_atom": 118, "magnetic_order": "none"}, "run_times": {"this_property": ["r²SCAN single point with band energies, 2 runs (10 atoms, 4×4×4 k-mesh): 6 s (bands at 1 k-point) and 13 s (bands at 70 k-points) on 4 vCPUs (AMD EPYC).", "r²SCAN single point with band energies, 4 runs (10 atoms, 4×4×4 k-mesh): from 7 s (bands at 144 k-points) to 12 s (bands at 320 k-points) on 16 vCPUs (AMD EPYC), summing to 35 s.", "BoltzTraP2, band interpolation and Boltzmann transport (10 atoms, 8 bands, 480 irreducible k-points): 12 s on 4 vCPUs (Intel Xeon).", "Together these used 11 vCPU-minutes."]}}